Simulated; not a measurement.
{"title": "On bare β-Ga₂O₃(010), one Ga atom takes 3 Cl and then 1 py", "sort": "ligand addition", "process": "A model of a step in thermal atomic layer etching. Materials and reagents are varied systematically, so this pair needn't be a known or workable etch.", "surface": "bare β-Ga₂O₃(010). The reacting atom is one of the top Ga atoms, chosen for its low coordination. It starts with 3 O as neighbours.", "notation": "Each energy is that of its equation's right side less the left, so it's negative where energy is released. What isn't in square brackets is a gas. py is pyridine.", "series": [{"series": "On oxides, a metal atom takes 3 Cl and then 1 py", "what_changes": "the surface", "here": "bare β-Ga₂O₃(010)"}, {"series": "On bare β-Ga₂O₃(010), one Ga atom takes 3 Cl and then 1 of a neutral base", "what_changes": "the ligand", "here": "py"}, {"series": "On bare β-Ga₂O₃(010), one Ga atom takes 3 Cl and then one py after another", "what_changes": "their number", "here": 1}], "method": {"slab": "The slab was cut from the bulk crystal, with 6 planes, of which the lowest 2 are held. Its back is bare and relaxed. For this record DFT relaxed all but the 40 held atoms of the slab's 120 (Ga₄₈O₇₂), in a periodic cell of 11.59 by 12.21 Å at 104° (1.37 nm²) that is 27.5 Å high.", "dft": "Plane-wave PAW DFT in our DFT code, with a cutoff of 570 eV (around which the plane waves fade out), the Γ point alone, Gaussian smearing of 0.02 eV and a dipole correction. Each gas is one molecule in a box, at the same cutoff. Structures were converged on r²SCAN+rVV10's own forces, to 0.03 eV/Å unless a doubt says otherwise, by our optimiser, in which a learned potential only chooses the next point. Each energy is then a single point with a search for lower electronic states, magnetic ones included. The values in HSE06-D3(BJ), rev-vdW-DF2, RPBE and ωB97M-V are such single points on r²SCAN+rVV10's structures, and not those methods' own minima or saddles. RPBE has no dispersion term, so can put a state that dispersion binds, as it does a large adsorbed molecule, far too high.", "search": "Each changed surface was searched with the potential PET-MAD-S 1.6, learned from r²SCAN without spin, with D3(BJ) added, in 576 to 960 relaxations from random starts, short hot dynamics, ligands placed anew, hops of anions and hops of protons. Only forms in which every ligand is whole and bonded to the reacting atom, and no other metal atom has moved by over 1.6 Å, were counted. Those counts include a deeper search, from new starts and with more moves of anions, for the surface with 3 Cl on its Ga atom and 3 H on its O atoms, the surface with 3 Cl and 1 py on its Ga atom and 3 H on its O atoms and the surface without its Ga atom and with 3 H in its place. Some of its starts had the Cl and OH where other ligands' searches had put them. The vacancy was also searched without the limit on moves, which gained 0.1 eV at most. Molecules' shapes and spins were searched with the learned potential OrbMol-v2. DFT relaxed the lowest one or few of each, and its own lowest is given. A lower form may exist.", "crystal": "The bulk crystal is Ga₂O₃ in the space group C2/m, relaxed in r²SCAN+rVV10, with a 7×7×4 mesh of k-points."}, "known_errors": ["This sort of step hasn't been checked against measurements on surfaces.", "A search with twice the effort and another seed led DFT to a form of one of the changed surfaces over 0.1 eV lower in 11 of 46 repeated cases (by up to 1.33 eV). Those repeats were made without any deeper search. On halides, slabs with 1.5 to 2.1 times the atoms changed 12 cases' energies by 0.076 eV on average (2.1% of their mean size), and by at most 0.22. VASP, on the same structures and where it found the same total moments, changed 26 cases' energies by 0.035 eV on average (1.3% of their mean size), and by at most 0.18. A finer k-mesh changed 24 cases' energies by 0.007 eV on average (0.2% of their mean size), and by at most 0.08.", "With two or more ligands on the atom, one search alone can miss a far lower form. ", "Molecules and crystals passed our check of the changes between like cases, against measured or tabulated enthalpies, which include the vibrations that these energies lack. r²SCAN+rVV10's mean errors, with their shares of the enthalpies' mean size, were 0.17 eV (5%) for 19 sublimations of halides, 0.10 eV (9%) for 13 gaseous dimers and adducts, 0.31 eV (33%) for 9 gas reactions that each exchange two to four F for Cl (half of it from InF₃ alone) and 0.33 eV (35%) for 4 reactions that form gaseous acetylacetonates. In the first two groups its values mostly lie above the enthalpies. On r²SCAN+rVV10's structures the four shares were 4, 8, 50 and 52% in HSE06-D3(BJ); 11, 10, 39 and 46% in rev-vdW-DF2; 43, 42, 41 and 53% in RPBE; 4, 5, 35 and 24% in ωB97M-V.", "Energies are electronic ones, extrapolated to no smearing, with no zero-point, thermal or entropy terms and no spin–orbit coupling. They hold for this slab and coverage, and the slab's size wasn't varied for this case.", "These are differences between minima. No barrier was calculated, nor any decomposition of the ligands, and each gas is the one written molecule, though some would condense or form larger ones."], "values": [{"quantity": "energy to take up the last ligand", "definition": "[the surface with 3 Cl on its Ga atom and 3 H on its O atoms] + pyridine → [the surface with 3 Cl and 1 py on its Ga atom and 3 H on its O atoms]", "eV": {"r²SCAN+rVV10": -0.91, "HSE06-D3(BJ)": -0.86, "rev-vdW-DF2": -0.82, "RPBE": -0.16, "ωB97M-V": -0.95}, "agreement": "The 4 methods with dispersion agree on the sign, and span 0.13 eV, or 14% of r²SCAN+rVV10's value. RPBE, without dispersion, has the same sign as r²SCAN+rVV10."}, {"quantity": "energy for the atom to leave with its ligands", "definition": "[the surface with 3 Cl and 1 py on its Ga atom and 3 H on its O atoms] → [the surface without its Ga atom and with 3 H in its place] + GaCl₃(py)", "eV": {"r²SCAN+rVV10": 3.13, "HSE06-D3(BJ)": 3.12, "rev-vdW-DF2": 2.55, "RPBE": 0.84, "ωB97M-V": 3.1}, "agreement": "The 4 methods with dispersion agree on the sign, and span 0.58 eV, or 19% of r²SCAN+rVV10's value. RPBE, without dispersion, has the same sign as r²SCAN+rVV10."}, {"quantity": "energy of the whole removal from this site", "definition": "[the starting surface] + 3 HCl + pyridine → [the surface without its Ga atom and with 3 H in its place] + GaCl₃(py)", "eV": {"r²SCAN+rVV10": -5.51, "HSE06-D3(BJ)": -5.53, "rev-vdW-DF2": -5.14, "RPBE": -4.98, "ωB97M-V": -5.43}, "agreement": "The 4 methods with dispersion agree on the sign, and span 0.39 eV, or 7% of r²SCAN+rVV10's value. RPBE, without dispersion, has the same sign as r²SCAN+rVV10."}, {"quantity": "energy of the whole removal from the bulk crystal", "definition": "[one Ga atom's share of the bulk crystal] + 3 HCl + pyridine → GaCl₃(py) + 1.5 H₂O", "eV": {"r²SCAN+rVV10": -1.53, "HSE06-D3(BJ)": -1.65, "rev-vdW-DF2": -1.62, "RPBE": -2.06, "ωB97M-V": -1.5}, "agreement": "The 4 methods with dispersion agree on the sign, and span 0.15 eV, or 10% of r²SCAN+rVV10's value. RPBE, without dispersion, has the same sign as r²SCAN+rVV10."}], "notes": ["In the search for the surface with 3 Cl on its Ga atom and 3 H on its O atoms, the learned potential met a form 0.38 eV below its own lowest, in which a ligand was no longer bonded to the reacting atom, and which DFT didn't calculate. That form was passed over, so the state may be metastable.", "With 3 Cl, 1 of the surface's own O has changed site. That state's energy includes this, on which the methods can differ much.", "With 3 Cl, the Ga atom has moved 3.7 Å from its site, and is already partly removed.", "In the search for the surface with 3 Cl and 1 py on its Ga atom and 3 H on its O atoms, the learned potential met a form 1.14 eV below its own lowest, in which a ligand was no longer bonded to the reacting atom, and which DFT didn't calculate. That form was passed over, so the state may be metastable.", "With 3 Cl and 1 py, 2 of the surface's own O have changed site. That state's energy includes this, on which the methods can differ much.", "With 3 Cl and 1 py, the Ga atom has moved 4.3 Å from its site, and is already partly removed.", "With 3 Cl and 1 py, a ligand is mainly bonded to a neighbouring Ga atom.", "Around the vacancy, 1 of the surface's own O has changed site. That state's energy includes this, on which the methods can differ much."], "states": {"about": "All of these are r²SCAN+rVV10's, unless a key names another method. An atom's number is its place in the cell, and a bonded neighbour is any atom within about 1.3 times the sum of the covalent radii. A slab's gap and edges are those of the whole thin slab at its k-points, surface states and underside included, so they aren't the material's own. Where a molecule has no bound empty level, its LUMO is a state of its box. The dipole is the whole cell's, and is positive where its positive end is on top. Numbers differ from state to state. Positions are those of the reacting atom, its ligands and their bonded neighbours, or of the atoms around a vacancy, with the vacuum along +z.", "each": [{"state": "the starting surface", "formula": "Ga₄₈O₇₂", "bonded_neighbours_Å": {"Ga104": "O111 1.73, O116 1.79, O98 1.83"}, "bonds_that_tie_it_to_the_surface_Å": {"Ga104": [1.73, 1.79, 1.83]}, "bader_charges_e": {"Ga104": 1.85}, "gap_eV": {"r²SCAN+rVV10": 1.92, "HSE06-D3(BJ)": 3.11}, "band_edges_from_the_vacuum_eV": {"r²SCAN+rVV10": {"highest_filled": -6.41, "lowest_empty": -4.48}, "HSE06-D3(BJ)": {"highest_filled": -7.19, "lowest_empty": -4.08}}, "dipole_e_Å": 0.0, "positions_Å": "O98 4.44 11.78 12.22; Ga104 4.29 10.41 13.43; O111 2.68 9.92 13.80; O116 5.84 9.57 13.76"}, {"state": "the surface with 3 Cl on its Ga atom and 3 H on its O atoms", "formula": "Ga₄₈H₃O₇₂Cl₃", "other_starts_relaxed_by_dft_lie_higher_by_eV": [0.0, 0.07, 1.61, 1.69, 1.82, 1.85], "bonded_neighbours_Å": {"Ga104": "O112 1.86, O116 1.97, Cl126 2.23, Cl125 2.30, Cl123 2.35", "H121": "O111 0.97", "H122": "O98 0.97", "H124": "O118 1.02"}, "bonds_that_tie_it_to_the_surface_Å": {"Ga104": [1.86, 1.97]}, "ligands'_bonds_to_metal_atoms_Å": ["Cl: Cl123–Ga103 2.58, Cl123–Ga104 2.35", "Cl: Cl125–Ga102 2.33, Cl125–Ga104 2.30", "Cl: Cl126–Ga104 2.23, Cl126–Ga108 2.65"], "rise_from_its_starting_place_Å": 1.65, "bader_charges_e": {"Ga104": 1.8, "Cl123": -0.63, "Cl125": -0.58, "Cl126": -0.59, "sum over the ligands": -1.79}, "gap_eV": {"r²SCAN+rVV10": 2.03, "HSE06-D3(BJ)": 3.22}, "dipole_e_Å": -0.04}, {"state": "the surface with 3 Cl and 1 py on its Ga atom and 3 H on its O atoms", "formula": "Ga₄₈C₅H₈NO₇₂Cl₃", "other_starts_relaxed_by_dft_lie_higher_by_eV": [0.0, 0.12, 0.13, 0.39, 0.51, 0.52], "bonded_neighbours_Å": {"Ga104": "O116 1.82, O112 1.87, N127 2.05, Cl123 2.34, Cl125 2.68", "H121": "O111 0.96", "H122": "O98 0.99", "H124": "O118 1.04"}, "bonds_that_tie_it_to_the_surface_Å": {"Ga104": [1.82, 1.87]}, "ligands'_bonds_to_metal_atoms_Å": ["Cl: Cl123–Ga104 2.34, Cl123–Ga107 2.60", "Cl: Cl125–Ga103 2.30, Cl125–Ga104 2.68", "Cl: Cl126–Ga102 2.20, Cl126–Ga104 2.82", "py: N127–Ga104 2.05"], "rise_from_its_starting_place_Å": 1.89, "bader_charges_e": {"Ga104": 1.87, "Cl123": -0.65, "Cl125": -0.64, "Cl126": -0.63, "N127": -1.35, "sum over the ligands": -1.75}, "gap_eV": {"r²SCAN+rVV10": 2.04, "HSE06-D3(BJ)": 3.23}, "band_edges_from_the_vacuum_eV": {"r²SCAN+rVV10": {"highest_filled": -4.99, "lowest_empty": -2.95}, "HSE06-D3(BJ)": {"highest_filled": -5.83, "lowest_empty": -2.6}}, "dipole_e_Å": 1.08, "positions_Å": "O98 4.42 11.80 12.23; Ga102 7.12 12.93 13.82; Ga103 10.42 10.91 14.01; Ga104 7.95 9.33 15.32; Ga107 11.42 7.78 13.50; O111 12.05 11.87 14.82; O112 8.65 10.04 13.74; O116 6.33 8.60 14.91; O118 6.00 5.80 13.74; H121 11.72 12.35 15.59; H122 5.38 11.71 12.45; Cl123 9.76 7.84 15.50; H124 7.02 5.72 13.93; Cl125 9.63 11.24 16.15; Cl126 6.38 11.67 15.46; N127 7.54 9.24 17.32; C128 6.25 9.25 17.69; C129 5.88 9.18 19.02; C130 6.86 9.07 19.99; C131 8.19 9.05 19.60; C132 8.50 9.14 18.25; H133 5.54 9.31 16.88; H134 4.83 9.19 19.28; H135 6.60 9.01 21.04; H136 8.99 8.96 20.32; H137 9.51 9.13 17.89"}, {"state": "pyridine", "formula": "C₅H₅N", "bader_charges_e": {"N1": -1.24}}, {"state": "the surface without its Ga atom and with 3 H in its place", "formula": "Ga₄₇H₃O₇₂", "other_starts_relaxed_by_dft_lie_higher_by_eV": [0.09, 0.23], "bonded_neighbours_Å": {"H120": "O98 0.98", "H121": "O110 0.97", "H122": "O115 0.97", "O98": "H120 0.98, Ga64 1.88, Ga88 1.96", "O115": "H122 0.97, Ga107 1.87, Ga86 2.17", "Ga85": "O99 1.89, O71 1.91, O93 1.95, O75 1.95, O114 1.97", "Ga88": "O109 1.82, O70 1.94, O98 1.96, O96 1.98, O113 2.21", "Ga86": "O111 1.84, O72 1.92, O94 2.00, O100 2.02, O115 2.17", "Ga101": "O109 1.77, O112 1.84, O99 1.89, O110 1.98", "O110": "H121 0.97, Ga103 1.92, Ga101 1.98", "Ga103": "O111 1.78, O97 1.87, O114 1.88, O110 1.92"}, "gap_eV": {"r²SCAN+rVV10": 1.98, "HSE06-D3(BJ)": 3.16}, "dipole_e_Å": 0.21, "positions_Å": "Ga85 4.27 -1.89 12.07; Ga86 -1.05 -1.86 12.46; Ga88 6.83 1.89 12.49; O98 7.34 0.01 12.24; Ga101 4.10 1.10 13.76; Ga103 1.73 -1.05 13.75; O110 2.80 0.09 14.86; O115 -2.55 -2.35 13.94; H120 8.28 -0.10 12.50; H121 2.26 0.84 15.15; H122 -1.97 -2.25 14.71"}, {"state": "GaCl₃(py)", "formula": "GaC₅H₅NCl₃", "bonded_neighbours_Å": {"Ga1": "N5 2.03, Cl3 2.15, Cl2 2.15, Cl4 2.15"}, "bader_charges_e": {"Ga1": 1.68, "Cl2": -0.61, "Cl3": -0.61, "Cl4": -0.62, "N5": -1.36}, "homo_lumo_gap_eV": {"r²SCAN+rVV10": 3.95, "HSE06-D3(BJ)": 4.98}, "positions_Å": "Ga1 7.78 7.81 7.51; Cl2 7.09 9.46 6.31; Cl3 9.68 6.99 6.96; Cl4 6.30 6.35 8.05; N5 8.19 8.68 9.30; C6 8.42 7.88 10.35; C7 8.76 8.39 11.59; C8 8.86 9.77 11.74; C9 8.62 10.59 10.65; C10 8.29 10.01 9.44; H11 8.32 6.82 10.17; H12 8.93 7.72 12.42; H13 9.12 10.19 12.70; H14 8.69 11.66 10.73; H15 8.09 10.59 8.55"}, {"state": "HCl", "formula": "HCl", "bonded_neighbours_Å": {"H1": "Cl2 1.28"}, "bader_charges_e": {"H1": 0.29, "Cl2": -0.29}}, {"state": "H₂O", "formula": "H₂O", "bonded_neighbours_Å": {"H1": "O2 0.96"}, "bader_charges_e": {"H1": 0.57, "O2": -1.14}}]}, "run_times": ["r²SCAN+rVV10 relaxation in our DFT code, with the learned potential PET-MAD choosing the steps, 21 runs (120 to 137 atoms): 52 to 192 s each on 16 vCPUs (AMD EPYC, Intel Xeon).", "r²SCAN+rVV10 single point in our DFT code, with a search for lower electronic states, 21 runs (120 to 137 atoms): 66 to 342 s each on 16 vCPUs (AMD EPYC, Intel Xeon).", "search for low forms with the learned potential PET-MAD and D3(BJ), 21 runs (122 to 150 atoms): 727 to 3,601 s each on 16 vCPUs (AMD EPYC, Intel Xeon).", "search for low forms with the learned potential PET-MAD and D3(BJ) (120 atoms): 2,287 s on 32 vCPUs (AMD EPYC).", "rev-vdW-DF2 single point in our DFT code, with a search for lower electronic states, 5 runs (120 to 137 atoms): 42 to 74 s each on 16 vCPUs (AMD EPYC, Intel Xeon).", "RPBE single point in our DFT code, with a search for lower electronic states, 5 runs (120 to 137 atoms): 30 to 144 s each on 16 vCPUs (AMD EPYC, Intel Xeon).", "HSE06-D3(BJ) single point in our DFT code, with a search for lower electronic states, 2 runs (120 to 122 atoms): 12 to 14 s each on one H200.", "ωB97M-V single point in our DFT code, with a search for lower electronic states, 2 runs (120 to 122 atoms): 27 to 41 s each on one H200.", "HSE06-D3(BJ) single point in our DFT code, with a search for lower electronic states, 2 runs (126 to 137 atoms): 613 to 690 s each on 16 vCPUs (Intel Xeon).", "ωB97M-V single point in our DFT code, with a search for lower electronic states, 2 runs (126 to 137 atoms): 1,486 to 1,811 s each on 16 vCPUs (Intel Xeon).", "search for a molecule's low forms with the learned potential OrbMol-v2, 4 runs (2 to 15 atoms): 8 to 45 s each on 8 vCPUs (AMD EPYC, Intel Xeon).", "r²SCAN+rVV10 relaxation of a molecule in our DFT code, with the learned potential OrbMol-v2 choosing the steps, 4 runs (2 to 15 atoms): 13 to 208 s each on 16 vCPUs (AMD EPYC, Intel Xeon).", "r²SCAN+rVV10 single point of a molecule in our DFT code, with a search for lower electronic states, 3 runs (2 to 11 atoms): 32 to 74 s each on 8 vCPUs (AMD EPYC).", "rev-vdW-DF2 single point of a molecule in our DFT code, with a search for lower electronic states, 3 runs (2 to 11 atoms): 18 to 30 s each on 8 vCPUs (AMD EPYC).", "RPBE single point of a molecule in our DFT code, with a search for lower electronic states, 3 runs (2 to 11 atoms): 9 to 16 s each on 8 vCPUs (AMD EPYC).", "HSE06-D3(BJ) single point of a molecule in our DFT code, with a search for lower electronic states, 3 runs (2 to 11 atoms): 17 to 37 s each on 8 vCPUs (AMD EPYC).", "ωB97M-V single point of a molecule in our DFT code, with a search for lower electronic states, 3 runs (2 to 11 atoms): 60 to 92 s each on 8 vCPUs (AMD EPYC).", "ωB97M-V single point in our DFT code, with a search for lower electronic states (122 atoms): 35 s on one H100.", "r²SCAN+rVV10 single point of a molecule in our DFT code, with a search for lower electronic states (15 atoms): 159 s on 16 vCPUs (Intel Xeon).", "rev-vdW-DF2 single point of a molecule in our DFT code, with a search for lower electronic states (15 atoms): 35 s on 16 vCPUs (AMD EPYC).", "RPBE single point of a molecule in our DFT code, with a search for lower electronic states (15 atoms): 41 s on 16 vCPUs (Intel Xeon).", "HSE06-D3(BJ) single point of a molecule in our DFT code, with a search for lower electronic states (15 atoms): 68 s on 16 vCPUs (Intel Xeon).", "ωB97M-V single point of a molecule in our DFT code, with a search for lower electronic states (15 atoms): 207 s on 16 vCPUs (Intel Xeon).", "HSE06-D3(BJ) single point in our DFT code, with a search for lower electronic states (122 atoms): 21 s on one H100.", "r²SCAN+rVV10 single point of the bulk crystal in our DFT code, with a search for lower electronic states (10 atoms): 12 s on 16 vCPUs (AMD EPYC).", "rev-vdW-DF2 single point of the bulk crystal in our DFT code, with a search for lower electronic states (10 atoms): 10 s on 16 vCPUs (AMD EPYC).", "RPBE single point of the bulk crystal in our DFT code, with a search for lower electronic states (10 atoms): 10 s on 16 vCPUs (AMD EPYC).", "HSE06-D3(BJ) single point of the bulk crystal in our DFT code, with a search for lower electronic states (10 atoms): 19 s on one H100.", "ωB97M-V single point of the bulk crystal in our DFT code, with a search for lower electronic states (10 atoms): 25 s on one H100."]}